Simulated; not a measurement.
{"formula": "ZnInGaO4", "space_group": "R3m", "property": "surface energy and band edges", "of": {"face": "(1 0 -1 7)", "terminations": ["O, with InO (out of InO2) at 0.15 Å, Ga (out of ZnGa) at 1.20 Å and O at 1.96 Å beneath it as cut", "Zn (out of ZnGa), with O (out of InO2) at 1.10 Å and O at 1.55 Å beneath it as cut"]}, "method": {"name": "r²SCAN on a slab", "program": "dft"}, "notes": ["The cut isn't flat, but goes round some atoms.", "The cut breaks 8.3 Zn–O (1.97 to 1.99 Å), 5.5 In–O (2.19 Å) and 2.8 Ga–O (1.91 Å) bonds per nm², for the two new faces together.", "The slab's two sides differ, so its energy and stress are their means, and any pair of numbers is in the order of the terminations.", "The slab is bare and stoichiometric. A learned potential (PET-OMat) chose its cut.", "The remaining notes are on the crystal's structure and ground state.", "The gap of an oxide of Zn, Cd, In or tetravalent Sn in r²SCAN is often half the real one."], "caution": "Some of these results are doubtful; see the notes after them.", "structure": {"cell": {"a": 3.311, "c": 25.763}, "sites": [["Zn", "3a", 0, 0, 0], ["In", "3a", 0, 0, 0.2157], ["Ga", "3a", 0, 0, 0.4316], ["O", "3a", 0, 0, 0.0978], ["O", "3a", 0, 0, 0.3553], ["O", "3a", 0, 0, 0.5074], ["O", "3a", 0, 0, 0.9235]], "relaxed_in": "r²SCAN", "starting_structure": "a calculated one from the Materials Project", "slab": {"atoms": 56, "thickness_A": 18.1, "surface_cell": {"a": 3.31, "b": 11.01, "gamma": 98.6}}}, "values": {"mean_surface_energy_J_per_m2": null, "ionisation_energy_eV": null, "electron_affinity_eV": null}, "ground_state": {"method": "r²SCAN", "program": "dft", "energy_above_hull_meV_per_atom": 22, "magnetic_order": "none"}, "notes_on_the_results": {"notes": ["As cut, the slab has an electric field inside, from a polar cut or from charge that passes between its sides, and it wasn't relaxed. Another termination of this face needn't have one. Such a field tilts a slab's levels, and makes its energy depend on its thickness. So its figures are unreliable, and none is given as a value."], "on_the_method": {"known_error": "None applies, since it gives no value."}}, "run_times": {"this_property": ["The learned potential PET-OMat, first guess at the structure, which DFT may not use (7 atoms): 10 s on 4 vCPUs (AMD EPYC).", "The learned potential PET-OMat, screening and relaxations of candidate slabs, 6 runs (at most 128 atoms): from 26 s (1 face) to 4.4 min (13 faces) on 16 vCPUs, summing to 8.2 min.", "r²SCAN single point, 16 runs: from 33 s (21 atoms, 289 k-points, cell with vacuum) to 16 min (84 atoms, 63 k-points, cell with vacuum) on 16 vCPUs (AMD EPYC), summing to 48 min.", "r²SCAN single point, 11 runs: from 5 s (7 atoms, 147 k-points) to 2.3 min (7 atoms, 2,737 k-points) on 4 vCPUs (AMD EPYC), summing to 7.4 min.", "r²SCAN relaxation in a fixed cell, 5 runs (cell with vacuum): from 2.2 min (49 atoms, 6 k-points, 4 steps) to 16 min (84 atoms, 30 k-points, 7 steps) on 16 vCPUs (AMD EPYC), summing to 29 min.", "r²SCAN single point with band energies, 2 runs (cell with vacuum): 4.2 min (77 atoms, 12 k-points, bands at 29 k-points) and 19 min (84 atoms, 63 k-points, bands at 16 k-points) on 16 vCPUs (AMD EPYC).", "r²SCAN single point with band energies, 2 runs (7 atoms, bands at 1 k-point): 3 s (100 k-points) and 5 s (121 k-points) on 4 vCPUs (AMD EPYC).", "HSE06 single point with band energies (7 atoms, 121 k-points, bands at 2 k-points): 43 s on 16 vCPUs (AMD EPYC).", "HSE06 single point, 2 runs (cell with vacuum): 11 min (49 atoms, 6 k-points) and 28 min (56 atoms, 12 k-points) on 16 vCPUs.", "Together these used 40 vCPU-hours.", "These runs were for 6 cuts of its faces together."]}}